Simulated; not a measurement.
{"formula": "Ag5SbO5", "space_group": "C2/m", "property": "relaxed structure and formation energy", "method": {"name": "r²SCAN", "program": "dft", "known_error": "On oxides and halides in our tests, it missed measured formation enthalpies by 0.07 eV per atom and volumes by 1% on average. Its competing phases and elements may have used any of our builds. Put on one zero, their energies agreed within 0.13 meV per atom in nine of ten, but about one magnetic run in fifty ended in another state."}, "notes": ["A learned potential took the relaxation's first steps, and DFT finished it. No distortion of lower symmetry was looked for, except any that an order of spins or orbitals brings, so the crystal may be unstable against one.", "The values with spin–orbit coupling rest on a further run, with no atom moved. All the others leave it out.", "The hull is built from a list of measured and predicted phases of these elements, in the same method. Most of those were relaxed by a learned potential and then loosely by DFT, which in a few left the potential's cell as it was.", "In our tests the cohesive energies of 22 transition metals missed by 0.4 eV per atom on average, and a compound carries its elements' errors in proportion.", "A label such as Ag1 counts that element's sites, in the structure's order.", "The formation energy is relative to fcc Ag, rhombohedral Sb and O₂ molecules.", "Our list of phases has no other structure of this formula, so none was compared.", "r²SCAN puts Cu's and Ag's filled d levels too high, so such a compound's gap is typically 0.8 to 1.5 eV too narrow, and can close."], "caution": "Some of these results are doubtful; see the notes after them.", "values": {"formation_energy_eV_per_atom": -0.565, "energy_above_hull_meV_per_atom": 41, "cohesive_energy_eV_per_atom": 3.39, "band_gap_eV": 0.34, "gap_is_direct": false, "least_direct_gap_eV": 0.42, "density_g_per_cm3": 7.8, "volume_Å3_per_atom": 14.35, "magnetic_order": "none", "formation_energy_with_spin_orbit_eV_per_atom": -0.559, "band_gap_with_spin_orbit_eV": 0.27, "least_direct_gap_with_spin_orbit_eV": 0.41, "dimensions_of_bonding": 3, "is_polar": false, "nearest_neighbours_Å": {"Sb–O": 1.99, "Ag–O": 2.11}, "neighbours": {"Ag1": "4 O (2 at 2.11 and 2 at 2.91 Å, the nearest two 180° apart) and 4 Ag at 2.95 Å", "Ag2": "5 O (3 at 2.29, 1 at 2.79 and 1 at 2.95 Å) and 3 Ag (1 at 2.82 and 2 at 3.03 Å)", "Ag3": "4 O (2 at 2.27, 1 at 2.70 and 1 at 2.71 Å, the nearest two 126° apart) and 5 Ag (1 at 2.82, 2 at 2.95 and 2 at 3.08 Å)", "Sb": "6 O (2 at 1.99, 2 at 2.00 and 2 at 2.02 Å) [SbO₆ octahedron]", "O1": "2 Sb at 2.02 Å (180° apart) and 4 Ag (2 at 2.70 and 2 at 2.95 Å)", "O2": "1 Sb at 2.00 Å and 4 Ag (1 at 2.11, 2 at 2.29 and 1 at 2.79 Å)", "O3": "1 Sb at 1.99 Å and 5 Ag (3 at 2.27 to 2.29 and 2 at 2.71 to 2.91 Å)"}, "shortest_distances_of_other_pairs_Å": {"Ag–Sb": 3.37}, "lowest_mixture_of_other_formulas": [{"formula": "Ag6SbO6", "space_group": "P-31c", "share_of_atoms": 0.591, "formation_energy_eV_per_atom": -0.544, "structure_is_by_analogy": true}, {"formula": "AgSbO3", "space_group": "Fd-3m", "share_of_atoms": 0.227, "formation_energy_eV_per_atom": -1.151, "structure_is_from": "the Materials Project"}, {"formula": "Ag3O", "space_group": "P-31m", "share_of_atoms": 0.182, "formation_energy_eV_per_atom": -0.128, "structure_is_from": "the Materials Project"}], "energy_above_that_mixture_meV_per_atom": 41}, "structure": {"cell": {"a": 12.158, "b": 4.033, "c": 6.967, "beta": 112.46}, "sites": [["Ag", "2a", 0, 0, 0], ["Ag", "4i", 0.3118, 0, 0.6699], ["Ag", "4i", 0.3521, 0, 0.0968], ["Sb", "2c", 0, 0, 0.5], ["O", "2d", 0, 0.5, 0.5], ["O", "4i", 0.0972, 0, 0.3242], ["O", "4i", 0.1479, 0, 0.755]], "relaxed_in": "r²SCAN", "before_relaxation": {"source": "a calculated one from the Alexandria database", "space_group": "C2/m", "cell": {"a": 12.39, "b": 4.071, "c": 7.011, "beta": 109.69}, "sites": [["Ag", "2a", 0, 0, 0], ["Ag", "4i", 0.3112, 0, 0.675], ["Ag", "4i", 0.3489, 0, 0.1068], ["Sb", "2c", 0, 0, 0.5], ["O", "2d", 0, 0.5, 0.5], ["O", "4i", 0.0976, 0, 0.318], ["O", "4i", 0.1438, 0, 0.7484]]}}, "notes_on_the_results": {"notes": ["With a gap as narrow as this crystal's, r²SCAN can put the wrong valley lowest, as it does in Ge.", "In a separate calculation of its elastic constants at 0 K, a strain lowered the structure's energy, so it came out mechanically unstable. These values are for it undistorted.", "Through its 4 O, Ag1 shares edges with 2 Sb, and corners with 14 Ag (Ag–O–Ag 68 to 161°). Through its 5 O, Ag2 shares edges with 2 Ag and 3 Sb, and corners with 12 Ag (Ag–O–Ag 68 to 180°). Through its 4 O, Ag3 shares edges with 2 Ag and 2 Sb, and corners with 11 Ag (Ag–O–Ag 68 to 180°) and 1 Sb. Through its 6 O, Sb shares edges with 12 Ag, and corners with 2 Ag and 2 Sb (Sb–O–Sb 180°).", "No lower state came from starting with parallel or opposed spins.", "The band gap is indirect, from the zone-boundary point k = (0, 0, 0.5) to Γ. The least direct gap lies at Γ. Here k is in the reciprocal axes of the conventional cell."]}, "run_times": {"relaxation_and_ground_state": ["The learned potential PET-MAD, first guess at the structure, which DFT may not use (11 atoms): 11 s on 4 vCPUs (Intel Xeon).", "r²SCAN single point, 7 runs (11 atoms): from 7 s (72 k-points, light settings) to 22 s (270 k-points) on 4 vCPUs, summing to 1.7 min.", "r²SCAN relaxation (11 atoms, 135 k-points, 8 steps): 12 s on 16 vCPUs (AMD EPYC).", "r²SCAN single point with band energies (11 atoms, 160 k-points, bands at 239 k-points): 11 s on 16 vCPUs (AMD EPYC).", "r²SCAN single point with band energies (11 atoms, 160 k-points, bands at 41 k-points): 13 s on 4 vCPUs (Intel Xeon).", "r²SCAN+SOC single point with band energies (11 atoms, 72 k-points, bands at 11 k-points): 11 s on 16 vCPUs (AMD EPYC).", "Together these used 17 vCPU-minutes."]}}